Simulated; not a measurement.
{"formula": "Ca3W3N5", "space_group": "P-1", "property": "electric field gradients and quadrupole couplings", "method": {"name": "r²SCAN", "program": "dft", "known_error": "In our tests on 74 crystals, 83 quadrupole couplings of various elements lay typically 10% from the measured ones, and within 25% four times in five, though small ones can be far off."}, "notes": ["The gradients are for atoms at rest. Vzz is the tensor's principal value of largest size. A coupling is the size of eQVzz/h, for the isotope's tabulated quadrupole moment Q (Stone, IAEA, INDC(NDS)-0833, 2021). A site's number counts its element's sites in the structure's order.", "Spin–orbit coupling is left out, which can move the gradients at and beside W. In our tests it moved some heavy elements' by next to nothing, and Bi's in Bi₂Se₃ by over half.", "We haven't compared a gradient at W1, W2 and W3 with measurement, so the known error doesn't cover it."], "caution": "Some of these results are doubtful; see the notes after them.", "values": {"sites": {"Ca1": {"Vzz_1e21_V_per_m2": 5.09, "asymmetry": 0.9, "isotope": "43Ca", "quadrupole_coupling_size_MHz": 5.02, "highest_NQR_line_MHz": 0.982}, "Ca2": {"Vzz_1e21_V_per_m2": 4.67, "asymmetry": 0.81, "isotope": "43Ca", "quadrupole_coupling_size_MHz": 4.61, "highest_NQR_line_MHz": 0.918}, "Ca3": {"Vzz_1e21_V_per_m2": -5.41, "asymmetry": 0.69, "isotope": "43Ca", "quadrupole_coupling_size_MHz": 5.34, "highest_NQR_line_MHz": 1.09}, "W1": {"Vzz_1e21_V_per_m2": -33.6, "asymmetry": 0.95}, "W2": {"Vzz_1e21_V_per_m2": 18.3, "asymmetry": 0.8}, "W3": {"Vzz_1e21_V_per_m2": 23.7, "asymmetry": 0.95}, "N1": {"Vzz_1e21_V_per_m2": -1.05, "asymmetry": 0.46, "Vzz_axis": "at 54° to its shortest bond (to W)", "isotope": "14N", "quadrupole_coupling_size_MHz": 0.518, "highest_NQR_line_MHz": 0.448}, "N2": {"Vzz_1e21_V_per_m2": -2.24, "asymmetry": 0.62, "Vzz_axis": "at 49° to its shortest bond (to W)", "isotope": "14N", "quadrupole_coupling_size_MHz": 1.1, "highest_NQR_line_MHz": 1.0}, "N3": {"Vzz_1e21_V_per_m2": 2.08, "asymmetry": 0.94, "Vzz_axis": "at 78° to its shortest bond (to W)", "isotope": "14N", "quadrupole_coupling_size_MHz": 1.03, "highest_NQR_line_MHz": 1.01}, "N4": {"Vzz_1e21_V_per_m2": -3.19, "asymmetry": 0.41, "Vzz_axis": "towards a neighbouring W", "isotope": "14N", "quadrupole_coupling_size_MHz": 1.58, "highest_NQR_line_MHz": 1.34}, "N5": {"Vzz_1e21_V_per_m2": -2.25, "asymmetry": 0.96, "Vzz_axis": "at 60° to its shortest bond (to W)", "isotope": "14N", "quadrupole_coupling_size_MHz": 1.11, "highest_NQR_line_MHz": 1.1}}}, "structure": {"cell": {"a": 5.674, "b": 8.168, "c": 8.205, "alpha": 109.64, "beta": 102.81, "gamma": 103.75}, "sites": [["Ca", "2i", 0.1488, 0.3729, 0.3886], ["Ca", "2i", 0.1732, 0.1762, 0.7095], ["Ca", "2i", 0.2634, 0.9387, 0.1154], ["W", "2i", 0.243, 0.5582, 0.129], ["W", "2i", 0.3899, 0.8077, 0.4634], ["W", "2i", 0.4511, 0.6366, 0.8536], ["N", "2i", 0.1029, 0.6019, 0.898], ["N", "2i", 0.2495, 0.0067, 0.4331], ["N", "2i", 0.3113, 0.7201, 0.6383], ["N", "2i", 0.2852, 0.1468, 0.9911], ["N", "2i", 0.4631, 0.4137, 0.6521]], "relaxed_in": "r²SCAN", "starting_structure": "a calculated one from the Materials Project"}, "ground_state": {"method": "r²SCAN", "program": "dft", "energy_above_hull_meV_per_atom": 321, "magnetic_order": "none"}, "notes_on_the_results": {"notes": ["By Löwdin's projections, N2's p orbital along the axis of Vzz holds 1.45 electrons, and the two across it 1.38 each on average; N4's p orbital along the axis of Vzz holds 1.44 electrons, and the two across it 1.36 each on average; N5's p orbital along the axis of Vzz holds 1.45 electrons, and the two across it 1.38 each on average. These counts move charge from anions to cations, so they compare only between sites with like neighbours, and to about 0.03 electron. In our tests an imbalance of under 0.2 electron followed the gradient poorly.", "At Ca1, Ca2, Ca3, W1, W2 and W3, a coarser mesh of k-points may change the gradient by up to a quarter, or by 0.04 × 10²¹ V/m² where it is small.", "Where the asymmetry is near 1, Vzz's sign and axis say little."]}, "run_times": {"this_property": ["r²SCAN single point with electric field gradients, 2 runs (22 atoms): 30 s (324 k-points) and 44 s (616 k-points) on 16 vCPUs (AMD EPYC).", "r²SCAN single point (22 atoms, 324 k-points): 50 s on 16 vCPUs (AMD EPYC).", "Together these used 33 vCPU-minutes."]}}